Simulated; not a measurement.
{"material": "amorphous SiO₂/largely crystalline HfO₂ with an oxide layer of 75% U and 25% Te", "family": "dipole layers between amorphous silica and largely crystalline hafnia", "design": {"dopant": "Te", "codopant": "U", "share": 75}, "added_cations_1e14_per_cm2": {"Te": 1.81, "U": 5.44}, "method": "Learned potentials made this structure. NEP89 quenched the two films, and PET-MAD relaxed them, and then, with every mass set to 25 u, melted the middle of the stack at 5000 K, held it at 3200 K for 4.5 ps, cooled it to 1400 K in 9 ps and then to 100 K, and relaxed it. r²SCAN at 500 eV (PAW, Γ point, dipole correction) then relaxed it for up to 12 steps, towards 0.12 eV/Å. Atoms tagged 0 stayed where the potentials put them, and those tagged 2 moved as one body. The undoped stacks' and crystalline oxides' values were calculated beforehand in the DFT code, with the same PAW files. A threshold shift is the vacuum step of a blank, which is the same stack with a layer of HfO₂, less this stack's.", "check_against_measurements": "This method missed its check: for six elements, differences between mean shifts were 0.32 V off, where 0.25 was allowed and predicting no change gives 0.44. That supports a large change's direction, and not its size. The other quantities are unchecked. No measured shift was compared for Te. No measured shift was compared for U.", "limits": "There is no silicon channel, gate metal or fixed charge, and the layer was put at the interface by hand. The potentials have no explicit long-range electrostatics. PET-MAD's energies favour large dipoles more than r²SCAN's do, so it probably exaggerates differences between layers. The slab's free faces can set its gap. The melt's height is fixed by an assumed volume for each oxide, which the added thickness mostly repeats.", "note": "This is one small glass. Its step scatters from glass to glass by 0.6 to 1.2 V, depending on the layer, so only the mean of many is a prediction. A state's shares are as the DFT code divides it among the atoms, and another division would give other shares.", "zero_of_the_shifts": "The blank only adds HfO₂ to HfO₂, which should shift nothing, yet its vacuum step lies 0.26 ± 0.05 V from that of the stack with no layer, for an unknown cause. So the zero of these shifts is unsure by about that much, and those from the blank were mostly more negative than the measured ones.", "threshold_shift_of_all_cells_V": {"mean": -0.305, "standard_error": 0.071, "cells": 121, "mean_from_the_stack_with_no_layer": -0.029}, "r2SCAN": {"vacuum_step_hafnia_less_silica_eV": 0.797, "slab_gap_eV": 0.452, "highest_filled_state_shares": {"O": 0.95, "Si": 0.0, "Hf": 0.05, "Te": 0.0, "U": 0.0}, "lowest_empty_state_shares": {"O": 0.11, "Si": 0.0, "Hf": 0.0, "Te": 0.0, "U": 0.89}, "threshold_shift_V": -2.437, "largest_force_left_eV_per_angstrom": 0.095, "dopants": {"Te": {"effective_coordination_number": 3.41, "oxygen_bond_angstrom": 1.939, "share_of_its_oxygens_on_Si": 0.14, "share_of_its_oxygens_on_Hf": 0.86}, "U": {"effective_coordination_number": 4.38, "oxygen_bond_angstrom": 2.008, "share_of_its_oxygens_on_Si": 0.16, "share_of_its_oxygens_on_Hf": 0.52}}, "Si_O_Si_bridges": 45, "oxygens_on_one_Si": 6, "O_O_bonds": 0}, "HSE06_on_that_structure": {"vacuum_step_hafnia_less_silica_eV": 0.9, "slab_gap_eV": 1.705}, "structure_from_the_learned_potentials": {"cell_angstrom": [10.5, 10.5, 30.0], "elements": "O O Si O Si O Si O O O O Si O Si O O Si O O O O O O Si O O O O Si O O O Si Si Si O O Si O O Si O Si O O Si Si O O Si O Si Si O Si Si O O O O O O O O O O O Si O O Si Si O O Hf Hf O O O Hf Hf O O O O Hf Hf O Hf O Hf Hf O O O O O O O Hf Hf O O O O O O O O O Hf Hf O O O Hf Hf O O Hf O Hf O O O O Hf O Hf Hf O Hf Hf O O O O O Hf O Hf O O O O Te O O O O O Te O O U O O O O O O O U O U O U O O O O U O U", "tags": "000011001110110101010000001100001000010110110011101011110100011001001010111221221112122122212111212211112111122112121222212221112221122212121221111111111111111111111111111111", "positions_angstrom": [[2.664, 7.051, 7.286], [5.564, 3.476, 7.758], [6.219, 0.589, 6.788], [2.446, 10.055, 8.698], [1.706, 6.502, 12.52], [2.735, 7.532, 11.842], [6.163, 3.412, 6.257], [1.375, 8.033, 5.254], [8.246, 0.685, 10.27], [6.21, 5.814, 17.431], [6.633, 5.852, 9.739], [8.824, 4.387, 7.075], [5.233, 6.904, 12.108], [6.336, 4.323, 10.396], [7.292, 1.156, 7.9], [2.865, 9.989, 16.575], [5.41, 6.345, 5.764], [4.006, 7.068, 9.641], [6.736, 7.254, 5.454], [9.452, 9.041, 11.404], [0.376, 8.959, 7.505], [8.032, 5.595, 7.755], [9.531, 3.603, 8.316], [0.558, 3.048, 8.338], [3.46, 4.846, 8.336], [6.916, 9.828, 6.053], [5.738, 0.954, 10.192], [7.28, 3.11, 9.801], [0.179, 8.973, 5.907], [4.008, 6.889, 5.07], [3.392, 2.081, 8.358], [5.607, 4.732, 5.44], [1.085, 3.684, 11.413], [7.649, 8.38, 6.245], [3.836, 6.4, 8.213], [9.908, 4.815, 5.935], [5.872, 1.86, 5.791], [9.57, 0.099, 10.895], [5.21, 6.528, 7.362], [0.879, 8.109, 9.811], [10.367, 2.299, 12.897], [7.77, 8.082, 7.856], [4.174, 7.657, 11.13], [8.967, 6.942, 9.875], [9.162, 8.438, 5.608], [3.307, 0.58, 7.735], [7.739, 6.699, 8.838], [9.945, 2.256, 14.41], [1.5, 2.486, 12.494], [0.934, 4.253, 5.829], [1.881, 5.033, 11.808], [4.21, 3.451, 8.622], [7.117, 1.528, 9.502], [1.32, 4.656, 20.059], [0.984, 9.449, 8.898], [5.168, 0.092, 11.443], [0.987, 2.714, 5.208], [4.812, 3.745, 10.12], [1.383, 4.032, 7.359], [1.86, 5.415, 5.196], [4.829, 0.07, 7.484], [1.163, 3.219, 9.85], [0.186, 0.083, 9.74], [2.594, 0.757, 6.28], [7.766, 3.491, 6.276], [6.58, 4.45, 11.966], [0.278, 0.039, 5.4], [2.464, 6.873, 5.666], [6.238, 10.283, 12.626], [0.528, 1.597, 7.589], [10.097, 7.7, 10.694], [1.073, 1.298, 6.059], [10.288, 9.076, 19.061], [5.271, 8.422, 19.131], [6.176, 6.553, 19.572], [2.482, 8.711, 24.51], [1.011, 8.714, 23.116], [4.395, 5.422, 19.155], [8.982, 8.722, 22.909], [2.484, 1.709, 24.509], [2.391, 8.244, 15.578], [6.557, 2.473, 19.999], [7.584, 5.122, 19.889], [1.336, 10.462, 24.93], [10.327, 0.762, 16.836], [2.483, 5.207, 24.507], [10.399, 3.46, 23.394], [5.241, 3.028, 17.298], [7.736, 5.213, 24.494], [3.781, 6.96, 24.879], [5.146, 6.962, 23.404], [4.249, 1.145, 17.062], [3.78, 10.46, 24.885], [8.194, 7.327, 13.094], [9.768, 6.03, 18.525], [7.052, 1.39, 15.076], [8.982, 1.712, 22.912], [3.646, 7.072, 16.44], [1.014, 5.21, 23.111], [5.144, 10.461, 23.406], [9.626, 5.212, 20.343], [10.283, 10.448, 21.359], [4.37, 1.315, 14.898], [8.182, 3.379, 16.7], [3.728, 8.715, 22.924], [2.4, 1.549, 17.712], [5.041, 0.739, 18.832], [7.975, 0.029, 20.184], [4.792, 3.633, 21.371], [6.258, 8.713, 23.11], [5.147, 3.461, 23.403], [3.24, 5.093, 20.791], [9.102, 3.008, 19.141], [6.26, 1.71, 23.117], [2.608, 9.638, 19.579], [10.401, 6.962, 23.392], [1.412, 10.145, 18.166], [9.033, 6.965, 24.862], [6.59, 10.46, 24.928], [7.735, 8.713, 24.495], [8.986, 5.214, 22.909], [9.206, 8.825, 20.745], [1.336, 3.462, 24.93], [9.031, 10.464, 24.872], [3.732, 1.708, 22.923], [8.038, 9.058, 17.262], [4.618, 1.782, 20.608], [2.703, 6.98, 20.85], [7.738, 1.71, 24.5], [10.398, 10.464, 23.397], [3.78, 3.457, 24.879], [6.788, 9.779, 18.634], [9.35, 1.61, 20.712], [6.26, 5.213, 23.109], [6.591, 3.465, 24.925], [1.338, 6.959, 24.925], [10.006, 6.978, 21.228], [9.031, 3.463, 24.865], [9.577, 7.757, 17.63], [3.732, 5.208, 22.923], [3.86, 8.589, 20.694], [1.014, 1.713, 23.114], [6.592, 6.964, 24.923], [5.262, 6.939, 21.281], [0.964, 8.375, 16.995], [3.008, 0.613, 13.801], [2.84, 4.342, 16.698], [3.676, 9.346, 14.093], [3.027, 2.862, 19.835], [3.902, 0.917, 12.122], [6.092, 7.929, 14.695], [1.434, 3.014, 18.761], [0.17, 6.905, 11.988], [8.382, 9.839, 14.656], [6.172, 9.834, 14.692], [0.691, 9.257, 14.327], [4.863, 10.41, 21.327], [9.947, 0.883, 12.229], [5.633, 10.058, 16.604], [7.556, 1.142, 17.729], [1.641, 6.781, 14.091], [7.572, 5.076, 14.591], [9.655, 8.205, 13.919], [10.008, 3.414, 21.356], [6.37, 5.9, 13.54], [9.463, 7.244, 15.622], [7.246, 3.232, 18.36], [4.846, 5.189, 14.663], [10.01, 3.605, 11.932], [7.763, 7.952, 19.577], [4.593, 9.194, 10.892], [8.752, 1.239, 15.956], [0.617, 1.421, 19.522], [4.459, 5.168, 16.863]]}, "structure_after_r2SCAN": {"cell_angstrom": [10.5, 10.5, 30.0], "elements": "O O Si O Si O Si O O O O Si O Si O O Si O O O O O O Si O O O O Si O O O Si Si Si O O Si O O Si O Si O O Si Si O O Si O Si Si O Si Si O O O O O O O O O O O Si O O Si Si O O Hf Hf O O O Hf Hf O O O O Hf Hf O Hf O Hf Hf O O O O O O O Hf Hf O O O O O O O O O Hf Hf O O O Hf Hf O O Hf O Hf O O O O Hf O Hf Hf O Hf Hf O O O O O Hf O Hf O O O O Te O O O O O Te O O U O O O O O O O U O U O U O O O O U O U", "tags": "000011001110110101010000001100001000010110110011101011110100011001001010111221221112122122212111212211112111122112121222212221112221122212121221111111111111111111111111111111", "positions_angstrom": [[2.664, 7.051, 7.286], [5.564, 3.476, 7.758], [6.219, 0.589, 6.788], [2.446, 10.055, 8.698], [1.67, 6.492, 12.524], [2.717, 7.507, 11.853], [6.163, 3.412, 6.257], [1.375, 8.033, 5.254], [8.186, 0.634, 10.26], [6.187, 5.888, 17.295], [6.623, 5.842, 9.722], [8.824, 4.387, 7.075], [5.252, 6.966, 12.032], [6.33, 4.318, 10.398], [7.292, 1.156, 7.9], [2.774, 10.126, 16.448], [5.41, 6.345, 5.764], [3.974, 7.076, 9.632], [6.736, 7.254, 5.454], [9.43, 9.023, 11.37], [0.376, 8.959, 7.505], [8.032, 5.595, 7.755], [9.531, 3.603, 8.316], [0.558, 3.048, 8.338], [3.46, 4.846, 8.336], [6.916, 9.828, 6.053], [5.679, 0.969, 10.143], [7.27, 3.097, 9.806], [0.179, 8.973, 5.907], [4.008, 6.889, 5.07], [3.392, 2.081, 8.358], [5.607, 4.732, 5.44], [1.05, 3.676, 11.425], [7.649, 8.38, 6.245], [3.836, 6.4, 8.213], [9.908, 4.815, 5.935], [5.872, 1.86, 5.791], [9.531, 0.086, 10.869], [5.21, 6.528, 7.362], [0.884, 8.115, 9.802], [10.315, 2.286, 12.886], [7.77, 8.082, 7.856], [4.136, 7.685, 11.113], [8.968, 6.929, 9.849], [9.162, 8.438, 5.608], [3.307, 0.58, 7.735], [7.726, 6.695, 8.835], [9.867, 2.198, 14.389], [1.452, 2.479, 12.501], [0.934, 4.253, 5.829], [1.855, 5.016, 11.832], [4.21, 3.451, 8.622], [7.085, 1.519, 9.502], [1.267, 4.818, 19.935], [0.98, 9.456, 8.897], [5.08, 0.122, 11.398], [0.987, 2.714, 5.208], [4.806, 3.746, 10.118], [1.383, 4.032, 7.359], [1.86, 5.415, 5.196], [4.829, 0.07, 7.484], [1.146, 3.217, 9.856], [0.151, 0.079, 9.715], [2.594, 0.757, 6.28], [7.766, 3.491, 6.276], [6.562, 4.459, 11.966], [0.278, 0.039, 5.4], [2.464, 6.873, 5.666], [6.154, 10.318, 12.57], [0.528, 1.597, 7.589], [10.093, 7.692, 10.662], [1.073, 1.298, 6.059], [10.224, 9.282, 18.96], [5.255, 8.612, 18.998], [6.126, 6.739, 19.404], [2.445, 8.908, 24.366], [0.974, 8.911, 22.972], [4.375, 5.595, 19.024], [8.945, 8.919, 22.765], [2.447, 1.906, 24.365], [2.319, 8.346, 15.561], [6.538, 2.677, 19.818], [7.566, 5.334, 19.715], [1.299, 10.659, 24.786], [10.299, 0.888, 16.83], [2.446, 5.404, 24.363], [10.362, 3.657, 23.25], [5.195, 3.189, 17.139], [7.699, 5.41, 24.35], [3.744, 7.157, 24.735], [5.109, 7.158, 23.26], [4.178, 1.294, 16.95], [3.743, 10.657, 24.74], [8.208, 7.225, 13.044], [9.765, 6.215, 18.404], [6.955, 1.326, 15.011], [8.946, 1.908, 22.768], [3.566, 7.179, 16.432], [0.978, 5.407, 22.967], [5.107, 10.658, 23.262], [9.609, 5.408, 20.242], [10.188, 10.635, 21.208], [4.321, 1.377, 14.78], [8.249, 3.369, 16.519], [3.691, 8.912, 22.779], [2.342, 1.702, 17.582], [4.98, 0.91, 18.697], [7.876, 0.183, 20.054], [4.757, 3.831, 21.215], [6.221, 8.909, 22.966], [5.11, 3.657, 23.259], [3.186, 5.255, 20.678], [9.05, 3.204, 18.983], [6.223, 1.906, 22.973], [2.578, 9.82, 19.474], [10.364, 7.158, 23.248], [1.354, 10.299, 18.092], [8.996, 7.162, 24.718], [6.553, 10.656, 24.784], [7.698, 8.91, 24.351], [8.949, 5.41, 22.764], [9.111, 9.032, 20.629], [1.299, 3.658, 24.786], [8.994, 10.661, 24.728], [3.695, 1.905, 22.779], [8.083, 9.575, 16.98], [4.6, 1.983, 20.478], [2.726, 7.148, 20.685], [7.701, 1.907, 24.355], [10.361, 10.661, 23.252], [3.743, 3.654, 24.735], [6.715, 10.001, 18.488], [9.271, 1.806, 20.595], [6.223, 5.41, 22.965], [6.554, 3.662, 24.78], [1.301, 7.156, 24.781], [9.94, 7.193, 21.072], [8.994, 3.66, 24.721], [9.471, 7.943, 17.595], [3.695, 5.404, 22.779], [3.854, 8.786, 20.583], [0.977, 1.909, 22.97], [6.555, 7.16, 24.779], [5.302, 7.162, 21.13], [0.884, 8.496, 16.937], [2.954, 0.618, 13.753], [2.759, 4.468, 16.639], [3.649, 9.371, 14.023], [2.999, 3.049, 19.664], [3.813, 0.934, 12.062], [6.065, 7.99, 14.69], [1.388, 3.185, 18.632], [0.153, 6.882, 11.939], [8.342, 9.829, 14.395], [6.157, 9.881, 14.643], [0.617, 9.3, 14.262], [4.851, 10.609, 21.171], [9.92, 0.887, 12.178], [5.508, 10.125, 16.525], [7.414, 1.373, 17.668], [1.525, 6.821, 14.082], [7.455, 5.097, 14.591], [9.628, 8.193, 13.86], [9.949, 3.595, 21.206], [6.328, 5.948, 13.5], [9.28, 7.383, 15.605], [7.244, 3.481, 18.186], [4.759, 5.314, 14.564], [9.972, 3.604, 11.93], [7.793, 8.148, 19.173], [4.504, 9.226, 10.839], [8.687, 1.199, 15.964], [0.565, 1.625, 19.422], [4.391, 5.274, 16.791]]}, "run_times": ["melt and quench of 2 cells with the learned potential PET-MAD, 64 runs (174 atoms): 2,227 to 6,177 s each on 4 vCPUs (AMD EPYC, Intel Xeon).", "r²SCAN relaxation, 127 runs (174 atoms): 573 to 6,241 s each on 16 vCPUs (AMD EPYC, Intel Xeon).", "HSE06 single point, 4 runs (174 atoms): 844 to 1,177 s each on 16 vCPUs (AMD EPYC)."]}